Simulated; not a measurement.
{"formula": "BSb", "space_group": "F-43m", "property": "the gap and the moments in a hybrid functional", "method": {"name": "a hybrid functional, starting from the crystal as relaxed in r²SCAN", "program": "dft", "settings": {"hybrid": "PBE0"}, "run_in": "PBE0", "as_run": ["The DFT code calculated the crystal as relaxed in r²SCAN, with no atom moved, in PBE0, which has 25% exact exchange at every range, with the rest of exchange and correlation from PBE."], "in_general": "Bands and any moments are made self-consistent in the hybrid from the ground state's magnetic order, with atoms held and without spin–orbit coupling. The less a crystal screens, the more exact exchange it needs. In our tests against 125 nonmagnetic solids' measured gaps, HSE06 was mostly nearer where PBE0 gave under 5 eV, which averaged 0.5 too wide. PBE0 was nearer above. Beyond 6.5 eV both fell short. The DFT code gives the levels and the moments, and our own scripts find the band edges among them."}, "notes": ["The DFT code calculated the crystal as relaxed in r²SCAN, with no atom moved, in PBE0, which has 25% exact exchange at every range, with the rest of exchange and correlation from PBE."], "values": {"band_gap_by_PBE0_in_eV": 1.88}, "structure": {"cell": {"a": 5.248}, "sites": [["B", "4a", 0, 0, 0], ["Sb", "4c", 0.25, 0.25, 0.25]], "relaxed_in": "r²SCAN", "starting_structure": "a calculated one from the Materials Project"}, "notes_on_the_results": {"notes": ["Band gap (PBE0): 1.88 eV, indirect, from Γ to X. The least direct gap is 4.13 eV, at Γ. r²SCAN's own gap is 0.86 eV, and its least direct gap is 2.85 eV."]}, "run_times": {"this_calculation": ["PBE0 single point (2 atoms, 432 k-points): 9 s on 16 vCPUs (Intel Xeon).", "PBE0 single point with band energies, 2 runs (2 atoms, 432 k-points, bands at 1 k-point): 15 to 22 s each on 16 vCPUs (Intel Xeon).", "Together these used 12 vCPU-minutes."]}}